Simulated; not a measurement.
{"formula": "Y2CoCu3Ga4", "space_group": "P-4m2", "property": "relaxed structure and formation energy", "method": {"name": "r²SCAN", "program": "dft", "known_error": "On magnetic metals in our tests, it missed measured formation enthalpies by 0.08 eV per atom and volumes by 2% on average. Its competing phases and elements may have used any of our builds. Put on one zero, their energies agreed within 0.13 meV per atom in nine of ten, but about one magnetic run in fifty ended in another state."}, "notes": ["A learned potential took the relaxation's first steps, and DFT finished it. No distortion of lower symmetry was looked for, except any that an order of spins or orbitals brings, so the crystal may be unstable against one.", "The hull is built from a list of measured and predicted phases of these elements, in the same method. Most of those were relaxed by a learned potential and then loosely by DFT, which in a few left the potential's cell as it was.", "In our tests the cohesive energies of 22 transition metals missed by 0.4 eV per atom on average, and a compound carries its elements' errors in proportion.", "The states at the Fermi level are averaged over about 0.1 eV.", "A label such as Cu1 counts that element's sites, in the structure's order.", "The formation energy is relative to hcp Y (ferromagnetic in r²SCAN, unlike the real metal; the moments lower that metal by about 40 meV per Y atom), ferromagnetic fcc Co (lower in r²SCAN than its usual form), fcc Cu and α-Ga.", "Our list of phases has no other structure of this formula, so none was compared.", "r²SCAN puts the magnetic metals Cr, Fe and Co too low in energy beside many of their compounds, so one that has been made can seem unstable, most of all where that element is among its competing phases. In our tests, the formation energies of CoSb, Co₂P, Zr₂Co, HfCo₂, FeGe, FeSi and Cr₃Si lay about 0.1 to 0.2 eV per atom above measured ones, but those of Pt's alloys with Cr or Fe (CrPt₃, FePt, FePt₃ and Fe₃Pt) lay about as far below.", "r²SCAN can give a metal moments that are too large, or that the real one lacks, and can choose the wrong order."], "values": {"formation_energy_eV_per_atom": -0.464, "energy_above_hull_meV_per_atom": 19, "cohesive_energy_eV_per_atom": 4.06, "band_gap_eV": 0.0, "states_at_fermi_level_per_eV_per_atom": 0.4, "unenhanced_sommerfeld_coefficient_mJ_per_K2_per_mol_of_atoms": 0.93, "density_g_per_cm3": 7.03, "volume_Å3_per_atom": 16.69, "magnetic_order": "antiferromagnetic", "kind_of_order_is_decided_in_this_method": true, "net_moment_μB_per_formula_unit": 0.0, "dimensions_of_bonding": 3, "is_polar": false, "nearest_neighbours_Å": {"Cu–Ga": 2.38, "Co–Ga": 2.4, "Y–Ga": 3.11}, "neighbours": {"Y": "8 Ga (4 at 3.11 and 4 at 3.29 Å), 6 Cu (4 at 3.13 and 2 at 3.18 Å) and 2 Co at 3.18 Å", "Co": "4 Ga at 2.40 Å, 4 Cu at 2.89 Å and 4 Y at 3.18 Å [distorted cuboctahedron]", "Cu1": "4 Ga at 2.40 Å, 4 Co at 2.89 Å and 4 Y at 3.18 Å [distorted cuboctahedron]", "Cu2": "5 Ga (1 at 2.38 and 4 at 2.45 Å) and 4 Y at 3.13 Å", "Ga1 and Ga2": "4 Cu at 2.45 Å, 4 Ga at 2.89 Å and 4 Y at 3.29 Å [distorted cuboctahedron]", "Ga3": "3 Cu (1 at 2.38 and 2 at 2.40 Å), 2 Co at 2.40 Å and 4 Y at 3.11 Å"}, "shortest_distances_of_other_pairs_Å": {"Cu–Cu": 3.97}, "lowest_mixture_of_other_formulas": [{"formula": "YCuGa2", "space_group": "Cmcm", "share_of_atoms": 0.6, "formation_energy_eV_per_atom": -0.596, "structure_is_by_analogy": true}, {"formula": "YCu3Ga2", "space_group": "Cmmm", "share_of_atoms": 0.3, "formation_energy_eV_per_atom": -0.417, "structure_is_by_analogy": true}, {"formula": "Co", "share_of_atoms": 0.1}], "energy_above_that_mixture_meV_per_atom": 19}, "structure": {"cell": {"a": 4.081, "c": 10.025}, "sites": [["Y", "2g", 0, 0.5, 0.243], ["Co", "1a", 0, 0, 0], ["Cu", "1b", 0.5, 0.5, 0], ["Cu", "2g", 0, 0.5, 0.6359], ["Ga", "1c", 0.5, 0.5, 0.5], ["Ga", "1d", 0, 0, 0.5], ["Ga", "2g", 0, 0.5, 0.8736]], "relaxed_in": "r²SCAN", "before_relaxation": {"source": "a calculated one from the Alexandria database", "space_group": "P-4m2", "cell": {"a": 4.034, "c": 10.442}, "sites": [["Y", "2g", 0, 0.5, 0.2454], ["Co", "1a", 0, 0, 0], ["Cu", "1b", 0.5, 0.5, 0], ["Cu", "2g", 0, 0.5, 0.6401], ["Ga", "1c", 0.5, 0.5, 0.5], ["Ga", "1d", 0, 0, 0.5], ["Ga", "2g", 0, 0.5, 0.8717]]}}, "run_times": {"relaxation_and_ground_state": ["The learned potential PET-OMat, first guess at the structure, which DFT may not use (10 atoms): 10 s on 4 vCPUs (AMD EPYC).", "r²SCAN single point, 3 runs (10 atoms): from 12 s (256 k-points, light settings) to 24 s (256 k-points, spin-polarised, light settings) on 4 vCPUs (AMD EPYC), summing to 55 s.", "r²SCAN single point, 7 runs (spin-polarised): from 17 s (20 atoms, 128 k-points, light settings) to 32 s (20 atoms, 294 k-points) on 16 vCPUs (AMD EPYC), summing to 2.9 min.", "r²SCAN relaxation, 2 runs (spin-polarised): 24 s (10 atoms, 256 k-points, 6 steps) and 41 s (20 atoms, 128 k-points, 4 steps) on 16 vCPUs (AMD EPYC).", "r²SCAN relaxation (20 atoms, 128 k-points, spin-polarised, 4 steps): 10 min on 16 vCPUs (AMD EPYC).", "r²SCAN single point, 2 runs (20 atoms, 294 k-points, spin-polarised): 6.6 to 6.8 min each on 16 vCPUs (AMD EPYC).", "r²SCAN single point with band energies (20 atoms, 294 k-points, bands at 88 k-points, spin-polarised): 80 s on 16 vCPUs (AMD EPYC).", "Together these used 7.8 vCPU-hours."]}}